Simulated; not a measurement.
{"material": "amorphous SiO₂/largely crystalline HfO₂ with an oxide layer of Ce, at 10.9×10¹⁴ cations/cm²", "family": "thinner and thicker dipole layers between amorphous silica and largely crystalline hafnia", "design": {"dopant": "Ce", "codopant": null, "share": 50, "cations": 12}, "added_cations_1e14_per_cm2": {"Ce": 10.88}, "method": "Learned potentials made this structure. NEP89 quenched the two films, and PET-MAD relaxed them, and then, with every mass set to 25 u, melted the middle of the stack at 5000 K, held it at 3200 K for 4.5 ps, cooled it to 1400 K in 9 ps and then to 100 K, and relaxed it. r²SCAN at 500 eV (PAW, Γ point, dipole correction) then relaxed it for up to 12 steps, towards 0.12 eV/Å. Atoms tagged 0 stayed where the potentials put them, and those tagged 2 moved as one body. The undoped stacks' and crystalline oxides' values were calculated beforehand in the DFT code, with the same PAW files. A threshold shift is the vacuum step of a blank, which is the same stack with a layer of HfO₂, less this stack's. The blank's layer has as many cations as this one. What HSE06 adds to the blank is taken from a blank with eight. No cell was tested for whether bonds still join the silica to the hafnia.", "check_against_measurements": "At this dose the method failed its check. With La, Al and Y, mean shifts from the blank were 0.37 V off, where predicting no shift gives 0.29, though the three came out in the measured order. From the stack with no layer, which wasn't the check's zero, they were 0.20 V off. The measured values were interpolated or scaled from other doses, and the other elements and quantities are unchecked at this one. No measured shift was compared for Ce.", "limits": "There is no silicon channel, gate metal or fixed charge, and the layer was put at the interface by hand. The potentials have no explicit long-range electrostatics. PET-MAD's energies favour large dipoles more than r²SCAN's do, so it probably exaggerates differences between layers. The slab's free faces can set its gap. The melt's height is fixed by an assumed volume for each oxide, which the added thickness mostly repeats.", "note": "This is one small glass. Its step scatters from glass to glass by 0.6 to 1.2 V, depending on the layer, so only the mean of many is a prediction. A state's shares are as the DFT code divides it among the atoms, and another division would give other shares.", "zero_of_the_shifts": "The blank only adds HfO₂ to HfO₂, which should shift nothing, yet its vacuum step lies 0.41 ± 0.05 V from that of the stack with no layer, for an unknown cause. So the zero of these shifts is unsure by about that much, and those from the blank were mostly more negative than the measured ones.", "threshold_shift_of_all_cells_V": {"mean": -0.742, "standard_error": 0.063, "cells": 125, "mean_from_the_stack_with_no_layer": -0.341}, "r2SCAN": {"vacuum_step_hafnia_less_silica_eV": -0.917, "slab_gap_eV": 1.569, "highest_filled_state_shares": {"O": 0.95, "Si": 0.0, "Hf": 0.04, "Ce": 0.0}, "lowest_empty_state_shares": {"O": 0.04, "Si": 0.0, "Hf": 0.0, "Ce": 0.96}, "threshold_shift_V": -0.429, "largest_force_left_eV_per_angstrom": 0.507, "dopants": {"Ce": {"effective_coordination_number": 4.98, "oxygen_bond_angstrom": 2.228, "share_of_its_oxygens_on_Si": 0.43, "share_of_its_oxygens_on_Hf": 0.38}}, "Si_O_Si_bridges": 39, "oxygens_on_one_Si": 18, "O_O_bonds": 0}, "HSE06_on_that_structure": {"vacuum_step_hafnia_less_silica_eV": -0.973, "slab_gap_eV": 3.045}, "structure_from_the_learned_potentials": {"cell_angstrom": [10.5, 10.5, 31.0], "elements": "O Si Si Si O O O Si O O O O O O O Si O O Si Si O O Si O O Si O O Si O Si O Si O Si O O O Si O O O O O Si Si O O O Si O O O O Si O O Si O O O O O Si O Si O Si Si Si O O O O Hf O O O Hf Hf O Hf O Hf Hf O O Hf O O O O Hf O O O O Hf Hf O O O Hf O O Hf O O O O Hf O Hf Hf O O Hf Hf Hf O O O O O O O O O Hf O O Hf Hf Hf Hf O O O O Hf O O O O O Ce Ce O O O O Ce Ce O O Ce Ce Ce O O Ce O O O O Ce O O O O O O O O Ce O O Ce O Ce", "tags": "000101011001010100111011011100010111100000010000100101010111101011000101121212111112222212121112122222221121222112121211212212111121221211222111111111111111111111111111111111111111", "positions_angstrom": [[7.743, 0.365, 5.63], [9.655, 6.299, 8.249], [7.18, 1.645, 6.505], [8.009, 4.386, 11.912], [1.966, 5.513, 5.832], [2.606, 3.838, 9.775], [10.245, 7.582, 7.464], [2.402, 9.293, 10.451], [0.927, 9.947, 10.763], [6.762, 8.245, 5.436], [7.498, 1.3, 8.083], [9.525, 9.473, 17.02], [8.402, 5.485, 7.598], [3.545, 10.317, 11.025], [0.429, 5.288, 8.17], [5.911, 0.931, 14.538], [3.124, 0.401, 6.856], [3.268, 7.054, 7.594], [2.645, 7.631, 13.006], [2.149, 3.135, 11.158], [6.839, 7.65, 11.45], [9.973, 4.476, 5.879], [6.045, 6.314, 10.959], [1.552, 4.166, 12.274], [5.882, 6.712, 7.423], [5.67, 5.055, 13.639], [0.869, 2.121, 11.008], [7.133, 9.914, 10.137], [1.796, 0.036, 7.726], [5.55, 1.588, 6.306], [4.544, 6.226, 8.181], [9.969, 3.006, 13.664], [3.195, 3.532, 8.273], [9.287, 6.913, 9.687], [1.676, 0.763, 14.728], [7.118, 0.685, 18.245], [8.176, 2.842, 11.559], [1.057, 1.199, 8.621], [6.973, 10.341, 8.632], [4.412, 6.795, 5.296], [4.245, 4.676, 7.799], [9.366, 8.758, 5.444], [4.045, 2.17, 8.382], [9.485, 5.098, 12.171], [7.913, 9.271, 6.025], [8.308, 4.665, 6.201], [7.144, 5.593, 5.397], [2.264, 9.379, 8.772], [8.945, 9.412, 12.668], [2.872, 6.86, 6.017], [5.365, 10.351, 8.274], [4.953, 6.419, 9.75], [7.734, 9.245, 7.673], [2.503, 7.91, 11.316], [6.051, 6.814, 5.811], [9.35, 0.618, 10.349], [7.751, 3.126, 6.175], [3.626, 0.819, 12.328], [2.037, 2.314, 15.146], [4.511, 8.157, 17.29], [2.877, 6.155, 13.681], [1.903, 3.441, 7.261], [1.488, 0.415, 18.257], [0.908, 4.65, 6.738], [5.226, 5.957, 12.33], [0.126, 4.365, 13.083], [0.64, 10.018, 6.755], [0.274, 8.526, 6.264], [4.538, 0.976, 7.424], [0.398, 0.87, 10.09], [1.712, 7.989, 5.626], [5.914, 9.921, 15.2], [8.33, 5.793, 19.989], [2.081, 5.826, 23.882], [9.759, 2.358, 21.572], [10.054, 2.33, 23.676], [1.608, 7.942, 18.202], [2.082, 9.326, 23.885], [4.409, 2.388, 21.578], [4.445, 5.842, 21.537], [3.104, 9.382, 19.898], [9.75, 5.816, 21.564], [3.398, 0.608, 21.756], [3.548, 9.325, 25.283], [6.212, 0.582, 24.181], [7.327, 2.333, 23.884], [4.799, 5.831, 23.699], [6.212, 7.58, 24.181], [8.397, 9.321, 19.954], [4.842, 0.579, 25.656], [0.454, 2.157, 19.929], [7.658, 4.082, 25.7], [9.728, 9.324, 21.62], [5.905, 4.091, 21.99], [3.14, 2.293, 19.781], [7.324, 9.331, 23.886], [0.864, 4.366, 17.753], [3.547, 2.324, 25.283], [8.804, 2.33, 25.264], [10.097, 7.58, 25.63], [7.656, 0.583, 25.698], [10.053, 5.829, 23.676], [3.546, 5.825, 25.281], [4.799, 9.33, 23.7], [8.352, 2.306, 19.993], [1.899, 0.615, 20.284], [2.399, 7.574, 25.699], [3.405, 7.64, 21.787], [2.4, 4.075, 25.699], [4.843, 7.576, 25.656], [0.968, 0.575, 24.164], [3.374, 4.105, 21.652], [1.923, 7.66, 20.324], [0.968, 4.075, 24.161], [7.883, 8.005, 14.701], [2.399, 0.574, 25.704], [7.134, 4.074, 20.32], [8.804, 5.829, 25.263], [7.16, 0.571, 20.383], [4.383, 0.288, 17.791], [10.098, 4.077, 25.632], [6.51, 3.908, 18.31], [10.095, 0.58, 25.631], [4.843, 4.078, 25.657], [5.919, 7.6, 22.016], [4.8, 2.332, 23.7], [10.131, 6.928, 16.347], [3.053, 5.968, 19.922], [4.524, 9.362, 21.551], [5.797, 5.874, 20.017], [2.082, 2.324, 23.885], [2.794, 9.468, 17.541], [0.967, 7.576, 24.161], [8.803, 9.329, 25.264], [7.14, 7.535, 20.338], [7.326, 5.83, 23.884], [0.418, 6.187, 19.922], [0.62, 4.115, 21.857], [7.658, 7.58, 25.698], [6.212, 4.081, 24.182], [10.053, 9.33, 23.676], [3.418, 2.326, 11.734], [0.696, 0.61, 22.019], [5.93, 0.506, 22.044], [1.199, 8.136, 13.61], [6.162, 9.414, 17.465], [9.798, 4.444, 16.286], [7.411, 1.217, 14.015], [0.084, 0.387, 14.463], [0.504, 9.329, 20.105], [5.466, 1.935, 15.719], [9.062, 1.294, 12.746], [6.104, 8.202, 13.707], [0.566, 5.079, 14.476], [8.608, 4.069, 21.805], [2.843, 4.384, 14.916], [9.745, 0.935, 18.106], [5.068, 2.348, 17.792], [9.46, 2.308, 16.784], [4.023, 8.442, 13.385], [8.808, 8.744, 10.715], [4.242, 4.394, 16.907], [5.792, 2.241, 20.122], [8.644, 0.578, 21.822], [2.38, 0.489, 13.281], [9.99, 8.662, 14.736], [0.693, 7.583, 22.048], [7.228, 7.527, 18.184], [7.146, 5.135, 10.74], [2.186, 10.093, 15.758], [7.92, 5.173, 16.508], [5.014, 0.772, 13.161], [5.867, 9.31, 19.998], [8.625, 7.569, 21.794], [1.795, 4.188, 19.724], [4.609, 3.882, 13.894], [7.181, 4.555, 13.321], [5.966, 5.764, 17.216], [5.666, 6.128, 14.878], [9.87, 7.676, 18.183]]}, "structure_after_r2SCAN": {"cell_angstrom": [10.5, 10.5, 31.0], "elements": "O Si Si Si O O O Si O O O O O O O Si O O Si Si O O Si O O Si O O Si O Si O Si O Si O O O Si O O O O O Si Si O O O Si O O O O Si O O Si O O O O O Si O Si O Si Si Si O O O O Hf O O O Hf Hf O Hf O Hf Hf O O Hf O O O O Hf O O O O Hf Hf O O O Hf O O Hf O O O O Hf O Hf Hf O O Hf Hf Hf O O O O O O O O O Hf O O Hf Hf Hf Hf O O O O Hf O O O O O Ce Ce O O O O Ce Ce O O Ce Ce Ce O O Ce O O O O Ce O O O O O O O O Ce O O Ce O Ce", "tags": "000101011001010100111011011100010111100000010000100101010111101011000101121212111112222212121112122222221121222112121211212212111121221211222111111111111111111111111111111111111111", "positions_angstrom": [[7.743, 0.365, 5.63], [9.655, 6.299, 8.249], [7.18, 1.645, 6.505], [7.865, 4.481, 11.828], [1.966, 5.513, 5.832], [2.557, 3.886, 9.737], [10.245, 7.582, 7.464], [2.354, 9.343, 10.416], [0.87, 9.983, 10.735], [6.762, 8.245, 5.436], [7.498, 1.3, 8.083], [8.994, 9.491, 16.739], [8.402, 5.485, 7.598], [3.456, 10.409, 10.973], [0.429, 5.288, 8.17], [5.77, 1.059, 14.418], [3.124, 0.401, 6.856], [3.268, 7.054, 7.594], [2.488, 7.735, 12.895], [2.034, 3.207, 11.097], [6.778, 7.733, 11.327], [9.973, 4.476, 5.879], [5.95, 6.412, 10.913], [1.392, 4.264, 12.159], [5.882, 6.712, 7.423], [5.551, 5.16, 13.613], [0.767, 2.177, 10.966], [7.124, 9.956, 10.146], [1.796, 0.036, 7.726], [5.55, 1.588, 6.306], [4.544, 6.226, 8.181], [9.734, 3.183, 13.55], [3.195, 3.532, 8.273], [9.269, 6.9, 9.685], [1.413, 0.884, 14.575], [6.468, 1.003, 18.021], [8.03, 2.963, 11.392], [1.057, 1.199, 8.621], [6.973, 10.341, 8.632], [4.412, 6.795, 5.296], [4.245, 4.676, 7.799], [9.366, 8.758, 5.444], [4.045, 2.17, 8.382], [9.329, 5.233, 12.036], [7.913, 9.271, 6.025], [8.308, 4.665, 6.201], [7.144, 5.593, 5.397], [2.264, 9.379, 8.772], [8.776, 9.573, 12.571], [2.872, 6.86, 6.017], [5.365, 10.351, 8.274], [4.839, 6.493, 9.746], [7.734, 9.245, 7.673], [2.466, 7.941, 11.211], [6.051, 6.814, 5.811], [9.3, 0.657, 10.25], [7.751, 3.126, 6.175], [3.498, 0.911, 12.265], [1.811, 2.383, 15.072], [3.923, 8.348, 17.135], [2.732, 6.25, 13.514], [1.903, 3.441, 7.261], [0.85, 0.645, 17.936], [0.908, 4.65, 6.738], [5.168, 6.126, 12.328], [-0.038, 4.484, 12.937], [0.64, 10.018, 6.755], [0.274, 8.526, 6.264], [4.538, 0.976, 7.424], [0.35, 0.902, 10.057], [1.712, 7.989, 5.626], [5.859, 10.026, 15.022], [7.582, 6.129, 19.763], [1.313, 6.159, 23.595], [9.05, 2.668, 21.289], [9.286, 2.664, 23.389], [0.92, 8.133, 17.959], [1.314, 9.66, 23.598], [3.682, 2.682, 21.29], [3.704, 6.156, 21.233], [2.408, 9.655, 19.604], [9.008, 6.14, 21.304], [2.655, 0.903, 21.471], [2.779, 9.658, 24.996], [5.444, 0.915, 23.894], [6.559, 2.666, 23.596], [4.031, 6.164, 23.411], [5.444, 7.913, 23.894], [7.667, 9.674, 19.719], [4.074, 0.912, 25.368], [-0.262, 2.405, 19.616], [6.889, 4.415, 25.412], [9.019, 9.661, 21.332], [5.155, 4.427, 21.699], [2.434, 2.585, 19.49], [6.556, 9.665, 23.599], [0.181, 4.686, 17.432], [2.779, 2.658, 24.996], [8.036, 2.663, 24.976], [9.328, 7.914, 25.343], [6.888, 0.916, 25.411], [9.284, 6.162, 23.388], [2.778, 6.158, 24.993], [4.031, 9.664, 23.412], [7.614, 2.65, 19.792], [1.184, 0.905, 20.014], [1.631, 7.908, 25.412], [2.657, 7.948, 21.496], [1.631, 4.408, 25.411], [4.074, 7.91, 25.369], [0.199, 0.908, 23.876], [2.637, 4.402, 21.352], [1.158, 7.947, 20.036], [0.199, 4.408, 23.874], [7.705, 7.973, 14.358], [1.631, 0.908, 25.416], [6.448, 4.372, 20.1], [8.036, 6.162, 24.976], [6.466, 0.91, 20.147], [3.736, 0.524, 17.558], [9.329, 4.41, 25.344], [5.965, 4.21, 18.019], [9.326, 0.913, 25.344], [4.074, 4.412, 25.37], [5.167, 7.907, 21.726], [4.032, 2.665, 23.413], [9.778, 7.029, 15.835], [2.314, 6.255, 19.657], [3.785, 9.66, 21.273], [5.068, 6.204, 19.68], [1.314, 2.657, 23.598], [2.21, 9.57, 17.398], [0.198, 7.909, 23.874], [8.035, 9.663, 24.976], [6.444, 7.9, 20.118], [6.558, 6.164, 23.597], [-0.332, 6.451, 19.638], [-0.107, 4.422, 21.543], [6.889, 7.913, 25.41], [5.444, 4.414, 23.894], [9.284, 9.663, 23.389], [3.293, 2.43, 11.72], [-0.035, 0.958, 21.744], [5.172, 0.866, 21.75], [0.996, 8.208, 13.362], [5.54, 9.739, 17.262], [9.297, 4.465, 15.883], [7.247, 1.477, 13.946], [-0.169, 0.603, 14.217], [-0.17, 9.713, 19.844], [5.14, 1.972, 15.59], [8.858, 1.404, 12.575], [5.942, 8.297, 13.514], [0.402, 5.194, 14.327], [7.883, 4.401, 21.573], [2.601, 4.506, 14.736], [9.193, 0.908, 17.785], [4.436, 2.574, 17.545], [8.924, 2.445, 16.544], [3.808, 8.58, 13.369], [8.81, 8.759, 10.667], [3.675, 4.576, 16.733], [5.07, 2.589, 19.818], [7.923, 0.907, 21.576], [2.246, 0.581, 13.204], [9.808, 8.81, 14.556], [-0.069, 7.898, 21.745], [6.594, 7.846, 17.952], [6.984, 5.2, 10.667], [1.689, 10.106, 15.561], [7.844, 5.694, 16.864], [4.908, 0.849, 13.036], [5.158, 9.634, 19.745], [7.895, 7.907, 21.539], [1.089, 4.442, 19.475], [4.478, 4.004, 13.814], [7.072, 4.654, 13.275], [5.454, 6.063, 17.196], [5.533, 6.205, 14.872], [9.115, 7.396, 17.697]]}, "run_times": ["melt and quench of 2 cells with the learned potential PET-MAD, 64 runs (180 atoms): 2,544 to 5,465 s each on 4 vCPUs (AMD EPYC, Intel Xeon).", "r²SCAN relaxation, 127 runs (180 atoms): 558 to 12,392 s each on 16 vCPUs (AMD EPYC, Intel Xeon).", "HSE06 single point, 4 runs (180 atoms): 775 to 987 s each on 16 vCPUs (AMD EPYC, Intel Xeon)."]}